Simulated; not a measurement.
{"formula": "Sr2YMn3O8", "space_group": "P4/mmm", "property": "relaxed structure and formation energy", "method": {"name": "r²SCAN+U (U = 1.7 eV on Mn)", "program": "dft", "known_error": "On oxides and halides with a U in our tests, it missed measured formation enthalpies by 0.03 eV per atom and volumes by 1% on average. Its competing phases and elements may have used any of our builds. Put on one zero, their energies agreed within 0.13 meV per atom in nine of ten, but about one magnetic run in fifty ended in another state."}, "notes": ["A learned potential took the relaxation's first steps, and DFT finished it. No distortion of lower symmetry was looked for, except any that an order of spins or orbitals brings, so the crystal may be unstable against one.", "The hull is built from a list of measured and predicted phases of these elements, in the same method. Most of those were relaxed by a learned potential and then loosely by DFT, which in a few left the potential's cell as it was.", "The energies of the metals with a U, and of O₂, F₂ and Cl₂, each have a shift that is fitted to measured formation enthalpies.", "The states at the Fermi level are averaged over about 0.1 eV.", "A label such as Mn1 counts that element's sites, in the structure's order.", "The formation energy is relative to fcc Sr (ferromagnetic in r²SCAN, unlike the real metal; the moments lower that metal by about 8 meV per Sr atom), hcp Y (ferromagnetic in r²SCAN, unlike the real metal; the moments lower that metal by about 40 meV per Y atom), Mn's fitted energy and O₂'s fitted energy.", "Our list of phases has no other structure of this formula, so none was compared.", "r²SCAN+U can choose the wrong magnetic order, or give one to a crystal that really has none."], "caution": "Some of these results are doubtful; see the notes after them.", "structure": {"cell": {"a": 3.859, "c": 11.488}, "sites": [["Sr", "2g", 0, 0, 0.3439], ["Y", "1a", 0, 0, 0], ["Mn", "1d", 0.5, 0.5, 0.5], ["Mn", "2h", 0.5, 0.5, 0.158], ["O", "2e", 0, 0.5, 0.5], ["O", "2h", 0.5, 0.5, 0.3298], ["O", "4i", 0, 0.5, 0.1223]], "relaxed_in": "r²SCAN+U (U = 1.7 eV on Mn)", "before_relaxation": {"source": "a guess, made by putting other elements into a known structure and scaling its cell", "space_group": "P4/mmm", "cell": {"a": 3.876, "c": 11.849}, "sites": [["Sr", "2g", 0, 0, 0.3487], ["Y", "1a", 0, 0, 0], ["Mn", "1d", 0.5, 0.5, 0.5], ["Mn", "2h", 0.5, 0.5, 0.164], ["O", "2e", 0, 0.5, 0.5], ["O", "2h", 0.5, 0.5, 0.3199], ["O", "4i", 0, 0.5, 0.1179]]}}, "values": {"formation_energy_eV_per_atom": -2.75, "energy_above_hull_meV_per_atom": 16, "band_gap_eV": 0.0, "states_at_fermi_level_per_eV_per_atom": 0.1, "unenhanced_sommerfeld_coefficient_mJ_per_K2_per_mol_of_atoms": 0.24, "density_g_per_cm3": 5.41, "volume_Å3_per_atom": 12.22, "magnetic_order": "antiferromagnetic", "kind_of_order_is_decided_in_this_method": false, "net_moment_μB_per_formula_unit": 0.0, "dimensions_of_bonding": 3, "is_polar": false, "nearest_neighbours_Å": {"Mn–O": 1.93, "Y–O": 2.39, "Sr–O": 2.63}, "neighbours": {"Sr": "12 O (4 at 2.63, 4 at 2.73 and 4 at 3.19 Å) [SrO₁₂ cuboctahedron]", "Y": "8 O at 2.39 Å [YO₈ cube]", "Mn1": "6 O (4 at 1.93 and 2 at 1.96 Å) [MnO₆ octahedron]", "Mn2": "5 O at 1.97 Å [MnO₅ square pyramid]", "O1 and O2": "2 Mn at 1.93 to 1.97 Å (180° apart) and 4 Sr at 2.63 to 2.73 Å", "O3": "2 Mn at 1.97 Å (156° apart), 2 Y at 2.39 Å and 2 Sr at 3.19 Å"}, "shortest_distances_of_other_pairs_Å": {"Sr–Mn": 3.26, "Y–Mn": 3.28, "Sr–Sr": 3.59, "Mn–Mn": 3.63, "Y–Y": 3.86, "Sr–Y": 3.95}, "lowest_mixture_of_other_formulas": [{"formula": "Sr2Mn2O5", "space_group": "Pbam", "share_of_atoms": 0.643, "formation_energy_eV_per_atom": -2.611, "structure_is_from": "the Materials Project"}, {"formula": "YMnO3", "space_group": "P6_3cm", "share_of_atoms": 0.357, "formation_energy_eV_per_atom": -3.046, "structure_is_from": "the Materials Project"}], "energy_above_that_mixture_meV_per_atom": 16}, "notes_on_the_results": {"notes": ["Through its 12 O, Sr shares faces with 5 Sr, 1 Y and 8 Mn, and corners with 8 Sr and 4 Y. Through its 8 O, Y shares faces with 2 Sr, edges with 4 Y and 8 Mn, and corners with 8 Sr. Through its 6 O, Mn1 shares faces with 8 Sr, and corners with 6 Mn (Mn–O–Mn 180°). Through its 5 O, Mn2 shares faces with 4 Sr, edges with 4 Y, and corners with 5 Mn (Mn–O–Mn 156 to 180°).", "The Mn ions lie on a symmetry axis and, by a rough count from the net moment, may have their d level partly filled, and no run started from a Jahn–Teller distortion that alternates from ion to ion. So r²SCAN+U could have missed a gap that needs such a distortion, or an order of the orbitals or charges.", "Occupations of the d shells' natural orbitals, out of 1 for each spin, with U = 1.7 eV on Mn: Mn1, majority 1.00 × 3, 0.65, 0.59 and minority 0.24 × 2, 0.11 × 3; Mn2, majority 1.00, 0.99 × 2, 0.94, 0.67 and minority 0.18, 0.13, 0.08 × 2, 0.07.", "The electrons with a U may settle in several states, and this is the lowest that a search found in this cell.", "The crystal comes out as a metal with its U, which suits insulators: a U favours moments, and an order of charges or orbitals that would open a gap can be missed."]}, "run_times": {"relaxation_and_ground_state": ["The learned potential PET-OMat, first guess at the structure, which DFT may not use (14 atoms): 11 s on 4 vCPUs (Intel Xeon).", "r²SCAN+U single point, 18 runs (spin-polarised): from 13 s (14 atoms, 50 k-points) to 42 s (14 atoms, 144 k-points, light settings) on 4 vCPUs (AMD EPYC), summing to 6.6 min.", "r²SCAN+U single point, 17 runs (spin-polarised): from 12 s (28 atoms, 72 k-points, light settings) to 61 s (28 atoms, 324 k-points) on 16 vCPUs, summing to 6.1 min.", "r²SCAN+U search for the lowest filling of the orbitals, 2 runs (16 k-points, spin-polarised, light settings): 17 s (28 atoms) and 1.9 min (14 atoms) on 4 vCPUs (AMD EPYC).", "r²SCAN+U relaxation, 7 runs (spin-polarised): from 15 s (14 atoms, 256 k-points, 6 steps) to 68 s (28 atoms, 324 k-points, 4 steps) on 16 vCPUs (AMD EPYC), summing to 4.7 min.", "r²SCAN+U single point with band energies (28 atoms, 324 k-points, bands at 77 k-points, spin-polarised): 46 s on 16 vCPUs (AMD EPYC).", "Together these used 3.7 vCPU-hours."]}}